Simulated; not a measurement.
{"defect": "interstitial F", "place": "5.7 Å from the electrode's outer plane at interface 1, in the amorphous SiO₂", "stack": "amorphous SiO₂ between Mo(110) electrodes with 1.8 more O per nm²", "series": ["Interstitial F, in a stack of amorphous SiO₂ between Mo(110) electrodes with 1.8 more O per nm², by its depth", "Interstitials in the middle of the oxide, in a stack of amorphous SiO₂ between Mo(110) electrodes with 1.8 more O per nm², by the element", "Interstitial F in the middle of the oxide, for amorphous SiO₂ between electrodes, by the electrode"], "model": "The clean cell has 210 atoms and an area of 112 Å², with sides of 10.3 and 10.9 Å. It repeats the electrode and the oxide with no vacuum, so it's a shorted capacitor with two interfaces, whose outer planes of metal are 19.5 Å apart. The electrode is 5 atomic planes of bcc Mo(110). It has r²SCAN's lattice. The oxide has 2 O atoms beyond its formula for each interface. The learned potential PET-MAD melted the oxide and cooled it over 19 ps to its bulk's density, with springs that kept the electrode whole, the silica fully bonded and the layers from mixing. r²SCAN took the lowest of 2 such stacks, tried 14 local disturbances on it (none of the last round lowered it by over 0.06 eV), and relaxed its atoms and period. It is one model, and a real interface has many structures. A barrier comes from a straight line through the oxide's inner potentials, extended towards the metal, though in a glass they can bend. ", "method": "Plane-wave PAW DFT, with waves that fade out about a cutoff of 510 eV and end at 561, a shifted 2×2×1 k-mesh and 0.2 eV of Gaussian smearing, extrapolated to none. The meta-GGA r²SCAN and the screened hybrid HSE06 each relaxed all the atoms, and the meta-GGA LAK is a single point on r²SCAN's structures. Each functional's last run had a search for lower electronic states, and a free spin unless a note says otherwise. A hybrid gives the oxide the widest gap of these, and is the least suited to the metal. The learned potential PET-MAD relaxed 60 starts at this site. r²SCAN relaxed 6 of the resulting forms, and then the lowest with its ions moved as for a higher and a lower charge. HSE06 began from r²SCAN's lowest, from any near rival of another charge, and with those moves if a level lay near the Fermi level. Before r²SCAN's lowest form was chosen, another learned potential relaxed 64 distortions of the best so far, and r²SCAN relaxed 1 of the new forms that it gave. The lattice is the clean stack's. Every formation energy includes r²SCAN's step to a 4×4×1 mesh, which is −0.02 eV. The oxide's band edges are its bulk's in the same functional, lined up by the potential at its inner atoms. A glass's lie in the tails of its bands. The cell is neutral, so any charge on the defect comes from the electrodes, whose Fermi level sets it. Every value is for this cell's 8.9 × 10¹³ defects per cm², with no correction to a lone defect. Inside the oxide that density favours smaller charges, lowers a positive defect's levels and raises a negative one's. No value has vibrations or temperature.", "known_errors": "Against 10 measured barriers for electrons, in stacks with stoichiometric interfaces, HSE06 was 1.34 eV off on average (42% of their size), mostly too low. That failed our check, as it did no better between like cases than predicting no change. Against 8 measured barriers for electrons, in stacks with oxidised interfaces, HSE06 was 0.80 eV off on average (25% of their size), mostly too low. That failed our check, as it did no better between like cases than predicting no change. A defect's shift of the barrier had the measured sign in 9 of 9 cases in HSE06, as a median over sites, though 7 of those medians were under 0.1 eV. No formation energy or size of a shift was checked. Where this model's barriers differ from a real gate's, a defect inside the oxide can take another charge there, and its energy differs by about its charge times that. In r²SCAN, doubling the cell's area (at one k-point) lowered the formation energies of charged defects inside the oxide by 0.07 to 0.21 eV in HfO₂ (four cases, averaging 3.5% of their mean size) and by 0.4 to 0.5 eV in SiO₂ (three, 23%). It moved two in amorphous Al₂O₃ by −0.1 and +0.7 eV, the second of which had rebuilt the small cell's glass, and two at an interface by up to 0.06 eV. A harder search, from other random starts, agreed within 0.02 eV in 22 of 23 sampled cases, and lowered one O vacancy in a glass by 1.4 eV (23%). Both used only PET-MAD. Further starts from another learned potential lowered 5 of 50 cases by over 0.1 eV, by a median of 0.4 eV (19%) and up to 4.8, and the method says whether this case had those. No search annealed, so a lower form can still be missed, above all in a glass.", "notes": ["In HSE06 and r²SCAN the bonding also changed over 5 Å from the defect (5 bonds), which is particular to this model, and the bands' shifts include that dipole. Atoms there moved by up to 1.7 Å, so in another cell the energy could differ by half an eV or more.", "Only places within 3 to 4 Å of one void were tried, and in a glass a search from 1 Å away has ended half an eV apart."], "conventions": "A formation energy exchanges atoms with F₂ molecules. Edges and peaks count from the Fermi level, and the near atoms' places from the defect, with z rising through the oxide from interface 1 to 2. The barrier runs from the Fermi level to the oxide's conduction edge, and HSE06's is for its own relaxed stack. The bands' shift fades towards a far electrode because the two are shorted. A peak is one in the density of Kohn–Sham states on the oxide's atoms near the defect, between −5 and +2.8 eV, and isn't a charge transition level. An orbital of both spins that lay wholly on those atoms would count as two states. The defect's charge state counts from the clean site, and is inferred from the count of electrons, the spin and the electrode's gain of Bader electrons, where those agree. Other charge states are given if they were found within 0.7 eV in r²SCAN, or 0.35 in HSE06. The electrode's gain is a tenth to four fifths of the charge, since the oxide's polarisation offsets part of it, and its outer layer can take part.", "formation_energy_eV": {"HSE06": -4.19, "LAK": -4.42, "r²SCAN": -4.29}, "inferred_charge_state": {"HSE06": "not clear", "LAK": "not clear", "r²SCAN": "not clear"}, "electron_barrier_of_the_clean_interface_eV": {"HSE06": 2.97, "LAK": 2.46, "r²SCAN": 2.7}, "agreement_of_the_functionals": {"formation_energy": "the same sign in all, with a spread of 0.23 eV, or 5% of its mean size"}, "relaxed_structure": {"HSE06": {"bonds_angstrom": {"F211": {"Si85": 1.58}}, "new_bonds_between_host_atoms_angstrom": {"Mo68–O182": 2.07, "Mo75–O182": 2.03, "Mo76–O193": 2.58}, "broken_bonds_angstrom": {"Si85–O182": 3.72}, "largest_move_of_a_host_atom_angstrom": {"within 5 Å": 0.9, "beyond": 1.67}, "near_atoms_angstrom": {"F211": [0.0, 0.0, 0.0], "Si85": [-0.79, -0.3, -1.33], "O118": [-2.36, -0.27, -0.96], "O158": [-0.24, -1.73, -1.89], "O173": [-0.55, 0.92, -2.37], "O104": [1.38, 2.53, -1.78], "O153": [3.52, 0.15, -0.17], "Si114": [0.01, 2.42, -2.58], "O208": [2.19, -1.19, -2.6], "Si92": [1.05, -2.34, -2.68], "Si144": [-3.67, 0.47, -0.36], "O205": [1.84, 0.93, 3.2], "O120": [-3.32, 1.81, 0.48], "O148": [-0.44, 2.07, 3.38], "O152": [-0.92, 3.58, -1.96], "O194": [1.59, 3.84, 0.56], "Si96": [2.26, 3.54, -0.89]}}, "r²SCAN": {"bonds_angstrom": {"F211": {"Si85": 1.58}}, "new_bonds_between_host_atoms_angstrom": {"Mo7–O154": 2.28, "Mo11–O122": 2.52, "Mo68–O182": 2.08, "Mo75–O182": 2.04, "Mo76–O193": 2.51}, "broken_bonds_angstrom": {"Si85–O182": 3.68}, "largest_move_of_a_host_atom_angstrom": {"within 5 Å": 0.9, "beyond": 1.55}}}, "other_minima_without_the_electronic_search": {"r²SCAN": [{"eV_higher": 1.73, "bonded_to": "one Si"}, {"eV_higher": 2.44, "bonded_to": "one Si"}, {"eV_higher": 2.51, "bonded_to": "one Si"}]}, "electrons": {"HSE06": {"oxide_edges_nearest_the_defect_in_the_clean_stack_eV": {"valence": -4.55, "conduction": 2.92}, "those_edges_as_the_layer_of_defects_shifts_them_eV": {"valence": -4.67, "conduction": 2.8}, "peaks_that_it_adds_in_that_gap": "none found", "bader_electrons_gained_by_the_electrode": -0.51, "bader_charges": {"F211": -0.87, "Si85": 3.35}, "their_changes_from_the_clean_stack": {"Si85": 0.02}, "spin_on_the_near_atoms_muB": 0.0, "shift_of_the_oxide's_bands_eV_by_distance_from_that_interface": {"4 Å": -0.13, "8 Å": -0.08, "10 Å": -0.05, "13 Å": -0.03, "16 Å": -0.01}}, "LAK": {"oxide_edges_nearest_the_defect_in_the_clean_stack_eV": {"valence": -3.8, "conduction": 2.42}, "those_edges_as_the_layer_of_defects_shifts_them_eV": {"valence": -3.95, "conduction": 2.27}, "peaks_that_it_adds_in_that_gap": "none found", "bader_electrons_gained_by_the_electrode": -0.53, "bader_charges": {"F211": -0.87, "Si85": 3.4}, "their_changes_from_the_clean_stack": {"Si85": 0.02}, "spin_on_the_near_atoms_muB": 0.0, "shift_of_the_oxide's_bands_eV_by_distance_from_that_interface": {"4 Å": -0.16, "8 Å": -0.12, "10 Å": -0.11, "13 Å": -0.09, "16 Å": -0.04}}, "r²SCAN": {"oxide_edges_nearest_the_defect_in_the_clean_stack_eV": {"valence": -3.69, "conduction": 2.67}, "those_edges_as_the_layer_of_defects_shifts_them_eV": {"valence": -3.84, "conduction": 2.52}, "peaks_that_it_adds_in_that_gap": "none found", "bader_electrons_gained_by_the_electrode": -0.51, "bader_charges": {"F211": -0.87, "Si85": 3.37}, "their_changes_from_the_clean_stack": {"Si85": 0.02}, "spin_on_the_near_atoms_muB": 0.0, "shift_of_the_oxide's_bands_eV_by_distance_from_that_interface": {"4 Å": -0.15, "8 Å": -0.12, "10 Å": -0.11, "13 Å": -0.08, "16 Å": -0.04}}}, "run_times": ["search of the defect's forms with the learned potential PET-MAD, 2 runs (211 atoms): 272 to 425 s each on 16 vCPUs (AMD EPYC, Intel Xeon).", "relaxation with r²SCAN, 8 runs (210 to 211 atoms): 91 to 4,143 s each on 16 vCPUs (AMD EPYC, Intel Xeon, Intel Xeon 6975P-C).", "single point with r²SCAN, 4 runs (210 to 211 atoms): 262 to 1,786 s each on 16 vCPUs (AMD EPYC, AMD EPYC 9755).", "relaxation with r²SCAN, 3 runs (211 atoms): 22 to 26 s each on one H100.", "relaxations with a learned potential, and not DFT (211 atoms): 14 s on one shared H100.", "single point with HSE06, 2 runs (210 atoms): 164 to 191 s each on one H200.", "relaxation with HSE06, 3 runs (210 to 211 atoms): 43 to 54 s each on one H100.", "run in the DFT code that needed a larger machine (211 atoms): 5,058 s on 32 vCPUs (Intel Xeon).", "single point with HSE06 (211 atoms): 173 s on one H100.", "single point with LAK (210 atoms): 1,260 s on 16 vCPUs (AMD EPYC).", "single point with LAK (211 atoms): 46 s on one H100."]}